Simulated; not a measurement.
{"material": "Pm-3m BaNbO₃(100) on P-6m2 MoP(10-11)", "family": "joints between two conductors", "design": {"substrate": "MoP", "film": "BaNbO3", "fit": 1}, "method": "One abrupt interface between two stoichiometric slabs in vacuum, at 0 K, with the film strained to the substrate. Indices are on the axes of each space group's standard setting. Each crystal was relaxed beforehand in r²SCAN+rVV10 in VASP. The learned potential PET-MAD ranked its faces and endings, and with D3 chose the arrangement, and but for magnetic metals and some other magnets set the film's thinning and inner displacements and each slab's far face, which DFT holds as they are. r²SCAN+rVV10 in our DFT code (PAW, 480 eV, dipole correction) relaxed up to 6 Å on each side of the interface, and the same atoms of each slab alone, for up to three pairs of endings. The values are those of the pair with the highest work of separation less the cost of its two cuts, which is the potential's less what the bare slabs gain in DFT.", "check_against_measurements": {"summary": "The works were compared with published values for 30 pairs. The 6 pairs of solid elements, whose values rest on estimated surface energies, were 0.27 J/m² off (root mean square), but the 24 of a metal on a carbide, nitride or boride, mostly measured as liquid drops and then raised by 28% (the median by which the solid metals' calculated surface energies exceed their liquids' measured surface tensions), were 1.3 J/m² too high on average, and their differences hardly beat predicting none (1.15 against 1.26 J/m²). The work functions of 41 faces, nearly all of elements, were 0.31 eV off, and 0.11 eV too low on average. Works between other compounds, and the distance, are unchecked. About a fifth of the library was added after this comparison: most of its magnets, ordered alloys and semimetals, every crystal of over 24 atoms, and those with Pr, Nd or a noble gas.", "properties": {"work of separation": {"bar": "missed, with an error in a change of 1.18 J/m², against a bar of 0.45 and 1.44 for predicting no change", "least_change_taken_as_resolved": "1.45 J/m²"}, "contact potential": {"bar": "missed, with an error in a change of 0.41 eV, against a bar of 0.30 and 0.82 for predicting no change", "least_change_taken_as_resolved": "0.45 eV"}}}, "warnings": ["BaNbO₃ is taken to have no magnetic order, and so has no spin here, whether or not r²SCAN would give it a moment.", "Nothing tests how far the two crystals would react in time, or whether this interface could be grown. Other faces, endings or oxygen contents can give very different values."], "substrate": {"formula": "MoP", "space_group": "P-6m2", "lattice_lengths_A": [3.229, 3.229, 3.18], "face": "(10-11)", "cells_in_the_ending": 1, "outer_planes_before_relaxing": "Mo, P at 0.4 Å, Mo at 2.1 Å, P at 2.5 Å", "on_the_relaxed_bare_face": "each element's outermost atom lies at a depth of 0.0 Å for P and 0.0 Å for Mo", "bare_work_function_eV": 4.42}, "film": {"formula": "BaNbO3", "space_group": "Pm-3m", "lattice_lengths_A": [4.087, 4.087, 4.087], "face": "(100)", "cells_in_the_ending": 1, "outer_planes_before_relaxing": "NbO₂, BaO at 2.0 Å", "on_the_relaxed_bare_face": "each element's outermost atom lies at a depth of 0.0 Å for O, 0.1 Å for Nb and 2.0 Å for Ba", "note": "The lattice lengths are the unstrained crystal's, and the bare levels the strained film's.", "bare_work_function_eV": 2.49}, "fit": "4 cells of BaNbO₃(100) on 5 of MoP(10-11), with [001] along [10-1-2], in 68.4 Å² and 120 atoms; the film is strained by +3.6% and −1.2% in the plane and −0.4% along its normal", "values": {"work_of_separation_J_per_m2": 2.43, "shortest_distance_across_A": 2.11, "contact_potential_eV": -1.93}, "standard_errors": {}, "definitions": {"work_of_separation_J_per_m2": "The energy to part the interface into two relaxed slabs, with the film still strained.", "shortest_distance_across_A": "The shortest distance between an atom of the substrate and one of the film.", "contact_potential_eV": "The film's work function less the substrate's, on the bare faces that join."}, "search": ["the learned potential PET-MAD, with D3's dispersion, relaxed 32 placings of 2 pairs of endings, and has a work of separation of 2.42 J/m² for this one", "MoP ends, before relaxing and in one cell of its face, in Mo, P at 0.4 Å, Mo at 2.1 Å, P at 2.5 Å", "BaNbO₃ ends, before relaxing and in one cell of its face, in NbO₂, BaO at 2.0 Å"], "other_endings": ["in the same DFT with BaNbO₃ ending in BaO, NbO₂ at 2.0 Å, which ranks 0.89 J/m² behind: contact potential −2.24 eV and work of separation 1.53 J/m², with a bare work function of 2.18 eV for BaNbO₃ and O–Mo nearest across (its joined cell's furthest atom, of P, moved 0.29 Å)"], "bonding": "shortest distance across 2.11 Å (O–Mo, the film's atom first); contacts within 1.17 times their covalent radii and 0.7 Å of both atoms' shortest: O–Mo 5.9 per nm² at 2.11–2.36 Å, Nb–P 8.8 per nm² at 2.48–2.93 Å, Nb–Mo 2.9 per nm² at 2.97–2.98 Å", "structure": {"cell_A": [[0.0, 8.469, 0.0], [-8.073, 4.235, 0.0], [0.0, 0.0, 38.4]], "symbols": "P Mo P Mo P Mo P Mo P Mo P Mo P Mo P Mo P Mo P Mo P Mo P Mo P Mo P Mo P Mo P Mo P Mo P Mo P Mo P Mo P Mo P Mo P Mo P Mo P Mo P Mo P Mo P Mo P Mo P Mo Ba O Nb O O Ba O Nb O O Ba O Nb O O Ba O Nb O O Ba O Nb O O Ba O Nb O O Ba O Nb O O Ba O Nb O O Ba O Nb O O Ba O Nb O O Ba O Nb O O Ba O Nb O O", "substrate_atoms": 60, "positions_from_the_learned_potential_A": [[-3.23, 9.64, 7.65], [-3.23, 3.62, 8.16], [-4.85, 2.97, 9.79], [-3.23, 9.61, 10.15], [-4.85, 9.01, 11.88], [-4.84, 2.96, 12.24], [-3.23, 2.36, 13.98], [-4.83, 9.01, 14.33], [-4.85, 4.17, 16.08], [-3.23, 2.38, 16.42], [-4.8, 10.09, 18.23], [-6.42, 8.36, 18.5], [-1.62, 5.41, 7.65], [-1.62, 7.85, 8.16], [-3.23, 7.21, 9.79], [-1.62, 5.37, 10.15], [-3.23, 4.77, 11.88], [-3.23, 7.19, 12.24], [-1.62, 6.59, 13.99], [-3.24, 4.78, 14.33], [-3.21, 8.41, 16.08], [-1.62, 6.58, 16.41], [-3.27, 5.86, 18.23], [-5.02, 4.08, 18.46], [-0.0, 1.17, 7.65], [-0.0, 3.62, 8.16], [-1.62, 2.97, 9.79], [-0.0, 1.14, 10.15], [-1.62, 9.01, 11.88], [-1.62, 2.96, 12.24], [-0.0, 2.36, 13.97], [-1.62, 9.02, 14.32], [-1.62, 4.19, 16.06], [-8.07, 6.62, 16.4], [-1.56, 1.68, 18.14], [-3.05, 8.32, 18.46], [-6.46, 9.64, 7.65], [-6.46, 3.62, 8.16], [-0.0, 7.21, 9.79], [-6.46, 9.61, 10.15], [-0.0, 4.77, 11.88], [-0.0, 7.19, 12.24], [-6.46, 10.82, 13.99], [-8.07, 9.01, 14.32], [-8.07, 12.62, 16.02], [-6.44, 10.82, 16.41], [-8.07, 10.11, 18.33], [-1.65, 4.12, 18.51], [-4.85, 5.41, 7.65], [-4.85, 7.85, 8.16], [-6.46, 7.21, 9.79], [-4.85, 5.37, 10.15], [-6.46, 4.77, 11.88], [-6.46, 7.19, 12.24], [-4.84, 6.6, 13.98], [-6.45, 4.79, 14.32], [-6.45, 8.42, 16.06], [-4.83, 6.61, 16.42], [-6.5, 5.92, 18.13], [-8.06, 12.48, 18.3], [-0.01, 4.22, 30.64], [-2.03, 6.34, 30.75], [-2.03, 6.34, 28.76], [-0.01, 6.34, 28.74], [-2.03, 4.22, 28.77], [-0.01, 4.22, 26.68], [-2.03, 6.34, 26.72], [-2.03, 6.34, 24.63], [-0.01, 6.34, 24.71], [-2.03, 4.23, 24.7], [-0.01, 4.23, 22.55], [-2.05, 6.35, 22.69], [-2.01, 6.35, 20.46], [-0.02, 6.43, 21.0], [-1.95, 4.2, 20.64], [-0.01, 8.46, 30.64], [-2.03, 2.1, 30.75], [-2.03, 2.11, 28.76], [-0.01, 2.11, 28.74], [-2.03, 8.46, 28.77], [-0.01, 8.46, 26.68], [-2.03, 2.11, 26.72], [-2.03, 2.11, 24.66], [-0.01, 2.11, 24.75], [-2.03, 8.46, 24.7], [-0.01, 8.45, 22.61], [-2.01, 2.11, 22.72], [-2.05, 2.07, 20.56], [-0.01, 1.98, 20.9], [-2.2, 8.43, 20.61], [-4.04, 8.46, 30.64], [-6.07, 10.57, 30.75], [-6.07, 10.58, 28.76], [-4.05, 10.58, 28.74], [-6.07, 8.46, 28.77], [-4.05, 8.46, 26.68], [-6.07, 10.58, 26.72], [-6.06, 10.57, 24.63], [-4.05, 10.58, 24.73], [-6.07, 8.46, 24.7], [-4.08, 8.45, 22.56], [-6.04, 10.58, 22.69], [-6.09, 10.59, 20.44], [-4.0, 2.11, 20.92], [-6.15, 8.43, 20.64], [-4.04, 4.22, 30.64], [-6.07, 6.34, 30.75], [-6.07, 6.34, 28.76], [-4.05, 6.34, 28.74], [-6.07, 4.22, 28.77], [-4.05, 4.22, 26.68], [-6.07, 6.34, 26.72], [-6.07, 6.34, 24.66], [-4.05, 6.34, 24.73], [-6.07, 4.22, 24.7], [-4.03, 4.22, 22.57], [-6.09, 6.34, 22.73], [-6.05, 6.3, 20.56], [-4.1, 6.34, 20.92], [-5.91, 4.2, 20.6]], "relaxed_positions_A": [[-3.23, 9.64, 7.65], [-3.23, 3.62, 8.16], [-4.85, 2.97, 9.79], [-3.23, 9.61, 10.15], [-4.85, 9.01, 11.88], [-4.84, 2.96, 12.24], [-3.23, 2.38, 13.99], [-4.84, 9.03, 14.32], [-4.86, 4.22, 16.08], [-3.24, 2.41, 16.43], [-4.8, 10.16, 18.23], [-6.41, 8.45, 18.54], [-1.62, 5.41, 7.65], [-1.62, 7.85, 8.16], [-3.23, 7.21, 9.79], [-1.62, 5.37, 10.15], [-3.23, 4.77, 11.88], [-3.23, 7.19, 12.24], [-1.62, 6.61, 14.0], [-3.24, 4.79, 14.33], [-3.22, 8.45, 16.08], [-1.62, 6.62, 16.44], [-3.29, 5.93, 18.23], [-5.03, 4.14, 18.47], [-0.0, 1.17, 7.65], [-0.0, 3.62, 8.16], [-1.62, 2.97, 9.79], [-0.0, 1.14, 10.15], [-1.62, 9.01, 11.88], [-1.62, 2.96, 12.24], [-0.0, 2.38, 13.97], [-1.61, 9.03, 14.33], [-1.63, 4.22, 16.07], [-8.07, 6.66, 16.42], [-1.56, 1.74, 18.15], [-3.06, 8.38, 18.48], [-6.46, 9.64, 7.65], [-6.46, 3.62, 8.16], [-0.0, 7.21, 9.79], [-6.46, 9.61, 10.15], [-0.0, 4.77, 11.88], [-0.0, 7.19, 12.24], [-6.46, 10.84, 14.0], [-8.08, 9.03, 14.33], [-8.08, 12.67, 16.04], [-6.46, 10.85, 16.44], [-8.08, 10.18, 18.33], [-1.68, 4.22, 18.54], [-4.85, 5.41, 7.65], [-4.85, 7.85, 8.16], [-6.46, 7.21, 9.79], [-4.85, 5.37, 10.15], [-6.46, 4.77, 11.88], [-6.46, 7.19, 12.24], [-4.85, 6.61, 13.99], [-6.46, 4.8, 14.33], [-6.45, 8.46, 16.07], [-4.84, 6.65, 16.43], [-6.52, 5.98, 18.15], [-8.07, 12.54, 18.33], [-0.01, 4.22, 30.65], [-2.04, 6.33, 30.76], [-2.03, 6.34, 28.77], [-0.01, 6.34, 28.75], [-2.03, 4.22, 28.77], [-0.02, 4.22, 26.68], [-2.03, 6.34, 26.73], [-2.04, 6.34, 24.64], [-0.01, 6.33, 24.74], [-2.03, 4.22, 24.71], [-0.01, 4.22, 22.56], [-2.04, 6.36, 22.71], [-1.99, 6.41, 20.43], [-0.01, 6.42, 21.01], [-1.89, 4.17, 20.65], [-0.01, 8.46, 30.65], [-2.04, 2.1, 30.76], [-2.03, 2.1, 28.77], [-0.01, 2.1, 28.75], [-2.03, 8.45, 28.77], [-0.02, 8.45, 26.68], [-2.03, 2.1, 26.73], [-2.03, 2.1, 24.67], [-0.02, 2.1, 24.75], [-2.03, 8.45, 24.71], [-0.02, 8.46, 22.63], [-2.03, 2.09, 22.72], [-2.07, 2.09, 20.56], [-0.02, 1.97, 20.88], [-2.27, 8.44, 20.66], [-4.04, 8.46, 30.65], [-6.07, 10.57, 30.76], [-6.07, 10.57, 28.77], [-4.05, 10.57, 28.75], [-6.07, 8.45, 28.77], [-4.05, 8.45, 26.68], [-6.07, 10.57, 26.73], [-6.07, 10.57, 24.64], [-4.05, 10.57, 24.75], [-6.07, 8.46, 24.71], [-4.09, 8.45, 22.57], [-6.06, 10.59, 22.72], [-6.12, 10.65, 20.43], [-4.05, 2.09, 20.91], [-6.21, 8.41, 20.65], [-4.04, 4.22, 30.65], [-6.07, 6.33, 30.76], [-6.07, 6.34, 28.77], [-4.05, 6.34, 28.75], [-6.07, 4.22, 28.77], [-4.05, 4.22, 26.68], [-6.07, 6.34, 26.73], [-6.07, 6.34, 24.67], [-4.05, 6.33, 24.75], [-6.07, 4.22, 24.71], [-4.01, 4.22, 22.58], [-6.08, 6.32, 22.72], [-6.04, 6.32, 20.56], [-4.05, 6.32, 20.89], [-5.84, 4.2, 20.69]], "largest_force_eV_per_A": 0.06}, "run_times": ["structure search with the learned potential PET-MAD and D3 (120 atoms): 196 s on 16 vCPUs (AMD EPYC).", "r²SCAN+rVV10 relaxation of a slab in our DFT code, 3 runs (60 to 120 atoms): 204 to 790 s each on 16 vCPUs (Intel Xeon).", "r²SCAN+rVV10 single point of a slab in our DFT code, 3 runs (60 to 120 atoms): 149 to 917 s each on 16 vCPUs (Intel Xeon).", "r²SCAN+rVV10 relaxation of a slab in our DFT code, 2 runs (60 to 120 atoms): 53 to 155 s each on 16 vCPUs (Intel Xeon).", "r²SCAN+rVV10 single point of a slab in our DFT code, 2 runs (60 to 120 atoms): 44 to 242 s each on 16 vCPUs (Intel Xeon)."]}